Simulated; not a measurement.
{"material": "W₅Si₃ on GaN(10-10)", "family": "contacts to nitride semiconductors", "design": {"semiconductor": "GaN", "face": "(10-10)", "contact": "W5Si3"}, "name": "W₅Si₃ on GaN(10-10)", "semiconductor": "GaN", "semiconductor_face": "(10-10)", "contact": "W5Si3", "contact_structure": "W₅Si₃ type", "contact_space_group": "I4/mcm", "spin": "none, so any magnetic order is left out", "terminating_element": null, "segregated_element": null, "method": "Periodic cells of alternating semiconductor and contact, each with two interfaces and its own orientation of the contact, which takes the strain. The learned potential PET-MAD chose each cell's endings and arrangement. Our DFT code then relaxed all but the semiconductor's middle in r²SCAN (PAW, 480 eV). A barrier joins r²SCAN's Fermi level to the bulk's HSE06 band edges through the electrostatic potential in that middle, with spin–orbit coupling in the valence edge. It and the interface energy are means of the cell's two interfaces. The interface energy is against the bulk semiconductor and the strained contact, whose strain energy is the learned potential's, at the chemical potentials given, which are in the middle of any range that is left free, and against the pure element for any added atoms. That with no reservoir has each cell at the potentials that favour it least, of those that the two crystals allow. A relaxation has settled once its forces are under 0.12 eV/Å and the next step promises under 0.03 eV, or once they are under 0.35 eV/Å and two steps have gained under 0.03 eV.", "check_against_measurements": {"summary": "This method failed its comparison with measurements on such contacts. Against published electron barriers of 13 contacts on GaN and AlN, it was 1.16 eV off (root mean square), though studies of n-type and p-type layers differ by more than that among themselves. Within one study, the difference between two contacts was 1.00 eV off, which is worse than the 0.42 eV of predicting none. AlGaN₂, BN, most compounds and interface energies are unchecked. That comparison came before the search was made to favour stoichiometric faces, and a rerun of most of its cases was still worse than predicting none. The calculated gaps of GaN and AlN are 3.15 and 5.61 eV, against a measured 3.43 (Liu et al., MRS Proceedings) and 6.02 (Physical Review B 82, 075208, 2010). So these values are this method's, and aren't known to be a real contact's.", "properties": {}}, "notes": ["every interface is clean and at 0 K; the search lets the outer 3 to 4 Å of each crystal mix, which for a reactive metal can take up most or all of the contact, as that may be only 11 Å thick", "the search is short and can miss the lowest arrangement, and the barriers have no image lowering or band bending", "the k-mesh is shifted to leave out the zone's centre, so states at a band's very edge aren't sampled; a negative barrier means that the Fermi level lies in the band, and its size is rough", "VASP supplied the band edges' small steps from the k-mesh to the true extrema, and the spin–orbit shift", "in choosing the cells, any more or less N than a stoichiometric face has was priced at whichever end of the semiconductor's range of chemical potentials favours it least"], "electron_barrier_eV": 0.67, "hole_barrier_eV": 2.49, "hse06_band_gap_eV": 3.15, "interface_energy_J_per_m2": 1.82, "interface_energy_with_no_reservoir_J_per_m2": 1.99, "values_are": "means over the cells", "cells_without_a_result": 0, "barrier_standard_error_eV": 0.19, "barrier_standard_error_is": "from the 0.27 eV by which such a contact's cells usually scatter", "chemical_potentials_against_the_elements_eV": {"Ga": -0.65, "N": -0.65, "W": -0.13, "Si": -0.21}, "cells": [{"contact_face": "(110)", "contact_strains_percent": [5.1, -6.2], "area_angstrom2": 66.2, "formula": "Ga64N64Si32W40", "electron_barrier_eV": 0.54, "hole_barrier_eV": 2.62, "interface_energy_J_per_m2": 1.55, "rough_electron_barriers_at_the_semiconductors_upper_and_lower_faces_from_the_field_in_its_middle_eV": [0.32, 0.75], "k_mesh": [6, 2, 1], "largest_force_eV_per_angstrom": 0.114, "relaxation_settled": true, "thickest_mixed_layer_angstrom": 0.0, "contact_atoms": 72, "contact_atoms_over_3.6_angstrom_from_the_semiconductors": 55, "structure_from_the_learned_potential": {"lattice_angstrom": [[0.0, 5.194, 0.0], [-12.754, 0.0, 0.0], [-0.006, 0.07, 38.519]], "species": ["W", "W", "W", "W", "W", "W", "W", "W", "Si", "Si", "Si", "Si", "Si", "Si", "Si", "Si", "N", "N", "N", "Ga", "Ga", "N", "Ga", "Ga", "Ga", "Ga", "Ga", "Ga", "N", "N", "N", "N", "N", "N", "N", "N", "Ga", "Ga", "Ga", "Ga", "N", "N", "Ga", "N", "N", "Ga", "Ga", "Ga", "Ga", "N", "Ga", "N", "Ga", "N", "Ga", "N", "Ga", "N", "Ga", "N", "Ga", "N", "Ga", "N", "Ga", "N", "Ga", "N", "Ga", "N", "Ga", "N", "Ga", "N", "Ga", "N", "Ga", "N", "Ga", "N", "Ga", "N", "Ga", "N", "Ga", "N", "Ga", "N", "Ga", "N", "Ga", "N", "Ga", "N", "Ga", "N", "Ga", "N", "Ga", "N", "Ga", "N", "Ga", "N", "Ga", "N", "Ga", "N", "Ga", "N", "Ga", "N", "Ga", "Ga", "Ga", "Ga", "N", "N", "N", "N", "Ga", "Ga", "Ga", "Ga", "N", "N", "N", "N", "Ga", "Ga", "Ga", "Ga", "N", "N", "N", "N", "N", "N", "Ga", "Ga", "Ga", "Ga", "N", "N", "Si", "Si", "Si", "Si", "Si", "Si", "Si", "Si", "W", "W", "W", "W", "W", "W", "W", "W", "Si", "Si", "W", "W", "W", "W", "Si", "Si", "W", "W", "W", "W", "Si", "Si", "W", "W", "W", "W", "Si", "Si", "Si", "Si", "W", "W", "W", "W", "Si", "Si", "W", "W", "W", "W", "Si", "Si", "W", "W", "W", "W", "Si", "Si"], "cartesian_positions_angstrom": [[-8.917, 1.854, -14.434], [-0.642, 1.85, -14.433], [-2.535, 4.357, -14.399], [-7.026, 4.359, -14.395], [-6.141, 1.935, -13.6], [-3.427, 1.939, -13.595], [-12.507, 4.282, -13.578], [-9.818, 4.28, -13.575], [-11.156, 1.609, -13.566], [-4.779, 4.542, -13.536], [-1.596, 0.537, -12.445], [-7.977, 0.534, -12.444], [-1.594, 3.086, -12.127], [-7.974, 3.087, -12.128], [-4.789, 2.073, -11.544], [-11.168, 3.841, -11.53], [-1.615, 3.228, -10.278], [-7.952, 3.228, -10.278], [-11.161, 2.623, -10.276], [-11.161, 0.576, -10.177], [-4.784, 5.221, -10.179], [-4.785, 3.21, -10.164], [-1.602, 5.239, -10.096], [-7.963, 5.239, -10.096], [-0.07, 2.605, -9.216], [-3.174, 2.568, -9.214], [-9.498, 2.605, -9.217], [-6.395, 2.567, -9.212], [-3.188, 0.608, -9.15], [-6.378, 0.608, -9.15], [-9.498, 0.658, -9.125], [-0.069, 0.658, -9.125], [-0.008, 3.246, -7.398], [-9.558, 3.246, -7.399], [-3.179, 3.223, -7.392], [-6.388, 3.223, -7.391], [-0.006, 5.196, -7.323], [-9.56, 5.196, -7.323], [-3.186, 5.179, -7.321], [-6.379, 5.179, -7.321], [-11.16, 0.643, -6.435], [-4.783, 0.628, -6.429], [-11.16, 2.596, -6.46], [-7.969, 0.636, -6.416], [-1.597, 0.637, -6.416], [-4.783, 2.582, -6.45], [-1.594, 2.587, -6.435], [-7.972, 2.587, -6.435], [-4.782, -0.002, -4.583], [-4.783, 3.234, -4.619], [-1.594, -0.001, -4.578], [-1.594, 3.238, -4.61], [-11.159, 0.002, -4.587], [-11.16, 3.238, -4.624], [-7.97, -0.001, -4.578], [-7.972, 3.238, -4.61], [-6.377, 2.599, -3.682], [-6.377, 0.642, -3.682], [-3.188, 2.599, -3.682], [-3.188, 0.642, -3.682], [0.0, 2.599, -3.682], [0.0, 0.642, -3.682], [-9.565, 2.599, -3.682], [-9.565, 0.642, -3.682], [-3.188, 0.002, -1.841], [-3.188, 3.239, -1.841], [0.0, 0.002, -1.841], [0.0, 3.239, -1.841], [-9.565, 0.002, -1.841], [-9.565, 3.239, -1.841], [-6.377, 0.002, -1.841], [-6.377, 3.239, -1.841], [-4.783, 2.599, -0.92], [-4.783, 0.642, -0.92], [-1.594, 2.599, -0.92], [-1.594, 0.642, -0.92], [-11.16, 2.599, -0.92], [-11.16, 0.642, -0.92], [-7.971, 2.599, -0.92], [-7.971, 0.642, -0.92], [-1.594, 0.002, 0.92], [-1.594, 3.239, 0.92], [-11.16, 0.002, 0.92], [-11.16, 3.239, 0.92], [-7.971, 0.002, 0.92], [-7.971, 3.239, 0.92], [-4.783, 0.002, 0.92], [-4.783, 3.239, 0.92], [-3.188, 2.599, 1.841], [-3.188, 0.642, 1.841], [0.0, 2.599, 1.841], [0.0, 0.642, 1.841], [-9.565, 2.599, 1.841], [-9.565, 0.642, 1.841], [-6.377, 2.599, 1.841], [-6.377, 0.642, 1.841], [0.0, 0.002, 3.682], [0.0, 3.239, 3.682], [-9.565, 0.002, 3.682], [-9.565, 3.239, 3.682], [-6.377, 0.002, 3.682], [-6.377, 3.239, 3.682], [-3.188, 0.002, 3.682], [-3.188, 3.239, 3.682], [-1.593, 2.599, 4.583], [-1.594, 0.644, 4.607], [-11.159, 2.6, 4.581], [-11.16, 0.644, 4.619], [-7.972, 2.599, 4.583], [-7.972, 0.644, 4.607], [-4.782, 2.596, 4.577], [-4.783, 0.641, 4.616], [-1.59, 5.19, 6.42], [-7.974, 5.191, 6.42], [-4.782, 5.186, 6.437], [-11.159, 5.196, 6.442], [-4.782, 3.232, 6.433], [-11.159, 3.243, 6.439], [-1.589, 3.236, 6.45], [-7.975, 3.237, 6.45], [-3.192, 2.583, 7.318], [-6.372, 2.583, 7.319], [-9.575, 2.596, 7.334], [-12.742, 2.595, 7.334], [-3.173, 0.631, 7.37], [-6.391, 0.631, 7.37], [-9.553, 0.643, 7.38], [-0.012, 0.642, 7.379], [-3.146, 5.17, 9.179], [-6.417, 5.17, 9.179], [-9.537, 5.203, 9.197], [-0.027, 5.202, 9.196], [-3.204, 3.225, 9.181], [-6.358, 3.226, 9.182], [-9.586, 3.256, 9.2], [-12.731, 3.255, 9.201], [-4.782, 0.633, 9.987], [-11.16, 0.692, 10.031], [-1.593, 2.648, 10.082], [-7.97, 2.65, 10.081], [-4.781, 2.605, 10.112], [-11.157, 2.68, 10.17], [-7.965, 0.64, 10.217], [-1.598, 0.64, 10.218], [-4.781, 0.45, 11.713], [-11.164, 0.512, 11.765], [-7.975, 0.528, 12.056], [-1.591, 0.523, 12.057], [-7.952, 3.183, 12.371], [-1.613, 3.183, 12.37], [-11.162, 3.977, 13.293], [-4.788, 2.279, 13.258], [-9.793, 1.785, 13.419], [-12.529, 1.785, 13.419], [-3.426, 4.552, 13.449], [-6.142, 4.558, 13.45], [-7.01, 1.816, 14.328], [-2.563, 1.812, 14.322], [-0.629, 4.505, 14.348], [-8.945, 4.508, 14.345], [-0.569, 1.882, 15.76], [-6.944, 4.437, 15.773], [-4.793, 0.622, 15.696], [-11.161, 3.149, 15.822], [-11.165, 0.513, 15.657], [-4.778, 3.175, 15.792], [-2.629, 4.477, 15.776], [-9.006, 1.87, 15.763], [-2.528, 1.862, 17.168], [-8.908, 4.447, 17.168], [-0.664, 4.442, 17.168], [-7.046, 1.869, 17.17], [-11.163, 4.544, 18.05], [-4.787, 1.835, 18.044], [-6.072, 4.485, 18.142], [-12.452, 1.821, 18.132], [-3.502, 4.486, 18.145], [-9.876, 1.825, 18.137], [-1.601, 3.152, 19.181], [-7.978, 0.558, 19.191], [-1.594, 0.556, 19.192], [-7.974, 3.158, 19.183], [-9.876, 4.43, 20.219], [-3.501, 1.859, 20.21], [-12.452, 4.429, 20.218], [-6.072, 1.867, 20.209], [-4.788, 4.48, 20.306], [-11.166, 1.899, 20.298], [-2.535, 4.458, 21.204], [-8.915, 1.852, 21.203], [-0.663, 1.851, 21.205], [-7.041, 4.465, 21.206], [-0.579, 4.519, 22.611], [-6.951, 1.849, 22.594], [-4.79, 3.204, 22.567], [-11.164, 0.583, 22.557], [-11.164, 3.159, 22.601], [-4.786, 0.58, 22.6], [-2.624, 1.857, 22.599], [-8.995, 4.517, 22.615]]}, "structure_relaxed_in_r2scan": {"lattice_angstrom": [[0.0, 5.194, 0.0], [-12.754, 0.0, 0.0], [-0.01, 0.033, 38.471]], "species": ["W", "W", "W", "W", "W", "W", "W", "W", "Si", "Si", "Si", "Si", "Si", "Si", "Si", "Si", "N", "N", "N", "Ga", "Ga", "N", "Ga", "Ga", "Ga", "Ga", "Ga", "Ga", "N", "N", "N", "N", "N", "N", "N", "N", "Ga", "Ga", "Ga", "Ga", "N", "N", "Ga", "N", "N", "Ga", "Ga", "Ga", "Ga", "N", "Ga", "N", "Ga", "N", "Ga", "N", "Ga", "N", "Ga", "N", "Ga", "N", "Ga", "N", "Ga", "N", "Ga", "N", "Ga", "N", "Ga", "N", "Ga", "N", "Ga", "N", "Ga", "N", "Ga", "N", "Ga", "N", "Ga", "N", "Ga", "N", "Ga", "N", "Ga", "N", "Ga", "N", "Ga", "N", "Ga", "N", "Ga", "N", "Ga", "N", "Ga", "N", "Ga", "N", "Ga", "N", "Ga", "N", "Ga", "N", "Ga", "N", "Ga", "Ga", "Ga", "Ga", "N", "N", "N", "N", "Ga", "Ga", "Ga", "Ga", "N", "N", "N", "N", "Ga", "Ga", "Ga", "Ga", "N", "N", "N", "N", "N", "N", "Ga", "Ga", "Ga", "Ga", "N", "N", "Si", "Si", "Si", "Si", "Si", "Si", "Si", "Si", "W", "W", "W", "W", "W", "W", "W", "W", "Si", "Si", "W", "W", "W", "W", "Si", "Si", "W", "W", "W", "W", "Si", "Si", "W", "W", "W", "W", "Si", "Si", "Si", "Si", "W", "W", "W", "W", "Si", "Si", "W", "W", "W", "W", "Si", "Si", "W", "W", "W", "W", "Si", "Si"], "cartesian_positions_angstrom": [[-8.924, 1.835, -14.427], [-0.646, 1.778, -14.433], [-2.525, 4.374, -14.384], [-7.044, 4.437, -14.39], [-6.134, 1.927, -13.594], [-3.438, 1.876, -13.595], [-12.499, 4.284, -13.59], [-9.822, 4.335, -13.587], [-11.162, 1.63, -13.601], [-4.784, 4.486, -13.602], [-1.585, 0.532, -12.412], [-7.978, 0.565, -12.408], [-1.593, 3.072, -12.173], [-7.984, 3.108, -12.172], [-4.786, 2.034, -11.548], [-11.161, 3.914, -11.53], [-1.614, 3.228, -10.308], [-7.955, 3.245, -10.306], [-11.16, 2.66, -10.281], [-11.157, 0.599, -10.164], [-4.781, 5.243, -10.174], [-4.783, 3.214, -10.17], [-1.592, 5.245, -10.108], [-7.969, 5.259, -10.105], [-0.071, 2.621, -9.236], [-3.168, 2.577, -9.234], [-9.496, 2.628, -9.236], [-6.399, 2.583, -9.235], [-3.174, 0.621, -9.138], [-6.387, 0.626, -9.136], [-9.495, 0.688, -9.104], [-0.069, 0.681, -9.106], [-0.011, 3.256, -7.393], [-9.554, 3.258, -7.392], [-3.177, 3.229, -7.388], [-6.39, 3.236, -7.39], [-0.007, 5.208, -7.327], [-9.558, 5.21, -7.326], [-3.18, 5.188, -7.333], [-6.384, 5.193, -7.331], [-11.16, 0.656, -6.424], [-4.781, 0.627, -6.419], [-11.16, 2.607, -6.471], [-7.969, 0.644, -6.4], [-1.597, 0.643, -6.401], [-4.784, 2.581, -6.468], [-1.594, 2.592, -6.443], [-7.971, 2.593, -6.443], [-4.782, -0.004, -4.593], [-4.783, 3.231, -4.619], [-1.595, -0.0, -4.586], [-1.594, 3.239, -4.601], [-11.159, 0.005, -4.598], [-11.16, 3.241, -4.616], [-7.971, -0.0, -4.585], [-7.972, 3.239, -4.601], [-6.377, 2.599, -3.682], [-6.377, 0.642, -3.682], [-3.188, 2.599, -3.682], [-3.188, 0.642, -3.682], [0.0, 2.599, -3.682], [0.0, 0.642, -3.682], [-9.565, 2.599, -3.682], [-9.565, 0.642, -3.682], [-3.188, 0.002, -1.841], [-3.188, 3.239, -1.841], [0.0, 0.002, -1.841], [0.0, 3.239, -1.841], [-9.565, 0.002, -1.841], [-9.565, 3.239, -1.841], [-6.377, 0.002, -1.841], [-6.377, 3.239, -1.841], [-4.783, 2.599, -0.92], [-4.783, 0.642, -0.92], [-1.594, 2.599, -0.92], [-1.594, 0.642, -0.92], [-11.16, 2.599, -0.92], [-11.16, 0.642, -0.92], [-7.971, 2.599, -0.92], [-7.971, 0.642, -0.92], [-1.594, 0.002, 0.92], [-1.594, 3.239, 0.92], [-11.16, 0.002, 0.92], [-11.16, 3.239, 0.92], [-7.971, 0.002, 0.92], [-7.971, 3.239, 0.92], [-4.783, 0.002, 0.92], [-4.783, 3.239, 0.92], [-3.188, 2.599, 1.841], [-3.188, 0.642, 1.841], [0.0, 2.599, 1.841], [0.0, 0.642, 1.841], [-9.565, 2.599, 1.841], [-9.565, 0.642, 1.841], [-6.377, 2.599, 1.841], [-6.377, 0.642, 1.841], [0.0, 0.002, 3.682], [0.0, 3.239, 3.682], [-9.565, 0.002, 3.682], [-9.565, 3.239, 3.682], [-6.377, 0.002, 3.682], [-6.377, 3.239, 3.682], [-3.188, 0.002, 3.682], [-3.188, 3.239, 3.682], [-1.594, 2.598, 4.597], [-1.593, 0.643, 4.597], [-11.16, 2.599, 4.59], [-11.16, 0.643, 4.61], [-7.971, 2.598, 4.596], [-7.972, 0.643, 4.596], [-4.782, 2.595, 4.589], [-4.783, 0.639, 4.608], [-1.589, 5.189, 6.427], [-7.975, 5.19, 6.426], [-4.783, 5.185, 6.448], [-11.159, 5.202, 6.452], [-4.782, 3.231, 6.422], [-11.159, 3.248, 6.422], [-1.593, 3.233, 6.442], [-7.971, 3.234, 6.44], [-3.2, 2.583, 7.344], [-6.364, 2.585, 7.343], [-9.578, 2.61, 7.35], [-12.739, 2.609, 7.352], [-3.17, 0.63, 7.355], [-6.395, 0.632, 7.355], [-9.552, 0.657, 7.363], [-0.013, 0.655, 7.365], [-3.146, 5.168, 9.188], [-6.419, 5.172, 9.191], [-9.541, 5.222, 9.201], [-0.024, 5.218, 9.204], [-3.213, 3.23, 9.172], [-6.347, 3.234, 9.171], [-9.584, 3.281, 9.179], [-12.732, 3.276, 9.181], [-4.781, 0.631, 9.961], [-11.16, 0.723, 10.013], [-1.59, 2.651, 10.066], [-7.97, 2.659, 10.064], [-4.781, 2.631, 10.209], [-11.156, 2.736, 10.225], [-7.968, 0.65, 10.214], [-1.6, 0.64, 10.215], [-4.774, 0.389, 11.689], [-11.152, 0.525, 11.753], [-7.989, 0.518, 12.071], [-1.599, 0.504, 12.072], [-7.974, 3.183, 12.304], [-1.603, 3.156, 12.308], [-11.175, 3.901, 13.11], [-4.792, 2.291, 13.109], [-9.8, 1.774, 13.417], [-12.532, 1.739, 13.426], [-3.429, 4.505, 13.423], [-6.145, 4.54, 13.422], [-7.006, 1.846, 14.258], [-2.58, 1.807, 14.259], [-0.606, 4.425, 14.28], [-8.983, 4.459, 14.276], [-0.601, 2.025, 15.716], [-6.982, 4.265, 15.708], [-4.844, 0.578, 15.647], [-11.127, 3.172, 15.75], [-11.218, 0.519, 15.647], [-4.748, 3.124, 15.751], [-2.611, 4.568, 15.727], [-8.992, 1.734, 15.726], [-2.548, 1.811, 17.126], [-8.921, 4.474, 17.136], [-0.666, 4.396, 17.148], [-7.039, 1.888, 17.134], [-11.172, 4.501, 18.032], [-4.795, 1.802, 18.033], [-6.099, 4.505, 18.058], [-12.477, 1.787, 18.062], [-3.497, 4.445, 18.076], [-9.871, 1.845, 18.076], [-1.61, 3.117, 19.142], [-7.985, 0.572, 19.155], [-1.608, 0.518, 19.156], [-7.977, 3.172, 19.14], [-9.872, 4.454, 20.19], [-3.497, 1.822, 20.191], [-12.474, 4.396, 20.199], [-6.098, 1.878, 20.201], [-4.798, 4.449, 20.234], [-11.173, 1.866, 20.234], [-2.552, 4.395, 21.178], [-8.921, 1.888, 21.165], [-0.666, 1.796, 21.157], [-7.039, 4.484, 21.172], [-0.593, 4.629, 22.57], [-6.97, 1.649, 22.57], [-4.853, 3.161, 22.543], [-11.116, 0.537, 22.518], [-11.23, 3.122, 22.559], [-4.737, 0.549, 22.544], [-2.619, 2.02, 22.562], [-8.999, 4.268, 22.566]]}}, {"contact_face": "(100)", "contact_strains_percent": [5.1, -0.6], "area_angstrom2": 49.7, "formula": "Ga48N48Si20W26", "electron_barrier_eV": 0.8, "hole_barrier_eV": 2.35, "interface_energy_J_per_m2": 2.08, "rough_electron_barriers_at_the_semiconductors_upper_and_lower_faces_from_the_field_in_its_middle_eV": [0.65, 0.95], "k_mesh": [6, 4, 1], "largest_force_eV_per_angstrom": 0.098, "relaxation_settled": true, "thickest_mixed_layer_angstrom": 0.0, "contact_atoms": 46, "contact_atoms_over_3.6_angstrom_from_the_semiconductors": 33, "structure_from_the_learned_potential": {"lattice_angstrom": [[0.0, 5.194, 0.0], [-9.565, 0.0, 0.0], [3.45, 2.546, 36.469]], "species": ["Si", "Si", "W", "W", "W", "W", "Si", "Si", "W", "W", "Si", "Si", "Si", "N", "Ga", "Ga", "N", "N", "Ga", "Ga", "N", "Ga", "N", "N", "Ga", "N", "N", "Ga", "Ga", "Ga", "N", "N", "N", "Ga", "N", "Ga", "Ga", "Ga", "N", "Ga", "N", "Ga", "N", "Ga", "N", "Ga", "N", "Ga", "N", "Ga", "N", "Ga", "N", "Ga", "N", "Ga", "N", "Ga", "N", "Ga", "N", "Ga", "N", "Ga", "N", "Ga", "N", "Ga", "N", "Ga", "N", "Ga", "N", "Ga", "N", "Ga", "N", "Ga", "N", "Ga", "N", "Ga", "N", "Ga", "N", "Ga", "Ga", "Ga", "N", "N", "N", "Ga", "N", "N", "Ga", "Ga", "N", "N", "Ga", "Ga", "N", "N", "Ga", "N", "Ga", "Ga", "N", "N", "Ga", "Si", "Si", "Si", "W", "W", "Si", "Si", "W", "W", "W", "W", "Si", "Si", "W", "W", "W", "W", "Si", "Si", "W", "W", "Si", "Si", "W", "W", "W", "W", "Si", "Si", "W", "W", "W", "W"], "cartesian_positions_angstrom": [[-3.943, 0.568, -15.023], [-7.227, 3.223, -15.019], [-8.263, 0.544, -14.274], [-2.895, 3.222, -14.115], [-5.597, 1.886, -13.595], [-5.58, 4.485, -13.502], [-0.64, 1.848, -13.346], [-0.723, 4.468, -13.182], [-2.926, 0.634, -12.655], [-8.06, 3.227, -12.512], [-7.212, 0.716, -12.117], [-4.388, 2.944, -11.774], [-1.98, 2.722, -11.655], [-8.01, 3.206, -10.299], [-1.698, 0.099, -10.222], [-4.696, 0.057, -10.183], [-4.72, 3.251, -10.068], [-1.629, 3.262, -10.052], [-7.985, 5.145, -10.035], [-6.408, 2.576, -9.294], [-0.051, 0.623, -9.254], [-9.538, 2.575, -9.252], [-6.323, 0.619, -9.212], [-3.198, 0.655, -9.087], [-3.196, 2.584, -9.04], [-6.382, 3.22, -7.433], [-9.561, 3.222, -7.415], [-0.02, 5.183, -7.374], [-6.355, 5.18, -7.356], [-3.193, 5.194, -7.278], [-3.188, 3.25, -7.272], [-7.974, 0.628, -6.479], [-1.578, 0.641, -6.424], [-7.966, 2.591, -6.466], [-4.798, 0.64, -6.41], [-4.814, 2.591, -6.421], [-1.567, 2.593, -6.417], [-4.787, -0.002, -4.574], [-4.791, 3.24, -4.599], [-1.589, 0.0, -4.579], [-1.587, 3.241, -4.597], [-7.972, 0.002, -4.608], [-7.971, 3.233, -4.628], [-6.377, 2.599, -3.682], [-6.377, 0.642, -3.682], [-3.188, 2.599, -3.682], [-3.188, 0.642, -3.682], [0.0, 2.599, -3.682], [0.0, 0.642, -3.682], [-3.188, 0.002, -1.841], [-3.188, 3.239, -1.841], [0.0, 0.002, -1.841], [0.0, 3.239, -1.841], [-6.377, 0.002, -1.841], [-6.377, 3.239, -1.841], [-4.783, 2.599, -0.92], [-4.783, 0.642, -0.92], [-1.594, 2.599, -0.92], [-1.594, 0.642, -0.92], [-7.971, 2.599, -0.92], [-7.971, 0.642, -0.92], [-1.594, 0.002, 0.92], [-1.594, 3.239, 0.92], [-7.971, 0.002, 0.92], [-7.971, 3.239, 0.92], [-4.783, 0.002, 0.92], [-4.783, 3.239, 0.92], [-3.188, 2.599, 1.841], [-3.188, 0.642, 1.841], [0.0, 2.599, 1.841], [0.0, 0.642, 1.841], [-6.377, 2.599, 1.841], [-6.377, 0.642, 1.841], [0.0, 0.002, 3.682], [0.0, 3.239, 3.682], [-6.377, 0.002, 3.682], [-6.377, 3.239, 3.682], [-3.188, 0.002, 3.682], [-3.188, 3.239, 3.682], [-1.6, 2.597, 4.573], [-1.595, 0.645, 4.594], [-7.957, 2.596, 4.581], [-7.961, 0.64, 4.615], [-4.79, 2.601, 4.599], [-4.795, 0.642, 4.621], [-1.595, 5.194, 6.415], [-4.825, 5.197, 6.454], [-7.932, 5.191, 6.448], [-7.92, 3.237, 6.424], [-1.612, 3.239, 6.42], [-4.809, 3.241, 6.461], [-9.546, 2.59, 7.227], [-9.547, 0.645, 7.313], [-3.21, 0.647, 7.315], [-3.211, 2.597, 7.332], [-6.367, 2.596, 7.419], [-6.381, 0.627, 7.508], [-9.516, 3.262, 9.034], [-3.241, 5.181, 9.1], [-9.489, 5.201, 9.134], [-3.232, 3.241, 9.192], [-6.389, 3.229, 9.324], [-6.408, 5.193, 9.414], [-1.606, 0.678, 9.882], [-1.566, 2.676, 9.927], [-8.036, 2.512, 10.002], [-4.685, 0.631, 10.252], [-8.069, 0.637, 10.316], [-4.769, 2.684, 10.373], [-1.53, 0.427, 11.587], [-4.195, 0.21, 11.928], [-0.569, 3.226, 12.071], [-8.934, 0.452, 12.777], [-4.717, 3.054, 13.0], [-6.862, 4.375, 13.322], [-6.916, 1.826, 13.334], [-2.226, 1.818, 13.604], [-2.267, 4.402, 13.656], [-4.858, 0.561, 14.297], [-9.033, 3.145, 14.279], [-3.768, 3.098, 15.268], [-0.52, 0.545, 15.086], [-6.255, 3.128, 15.598], [-7.592, 0.511, 15.58], [-2.843, 0.538, 16.199], [-1.376, 3.122, 16.172], [-5.325, 0.515, 16.72], [-8.499, 3.125, 16.708], [-4.275, 3.13, 17.637], [0.012, 0.538, 17.562], [-2.12, 4.431, 18.284], [-2.123, 1.825, 18.28], [-6.934, 4.437, 18.299], [-6.927, 1.826, 18.289], [0.015, 3.132, 19.0], [-4.272, 0.525, 19.007], [-8.513, 0.52, 19.904], [-5.361, 3.146, 19.85], [-1.43, 0.544, 20.39], [-2.849, 3.109, 20.363], [-7.621, 3.12, 20.992], [-6.22, 0.574, 20.998]]}, "structure_relaxed_in_r2scan": {"lattice_angstrom": [[0.0, 5.194, 0.0], [-9.565, 0.0, 0.0], [3.406, 2.498, 36.454]], "species": ["Si", "Si", "W", "W", "W", "W", "Si", "Si", "W", "W", "Si", "Si", "Si", "N", "Ga", "Ga", "N", "N", "Ga", "Ga", "N", "Ga", "N", "N", "Ga", "N", "N", "Ga", "Ga", "Ga", "N", "N", "N", "Ga", "N", "Ga", "Ga", "Ga", "N", "Ga", "N", "Ga", "N", "Ga", "N", "Ga", "N", "Ga", "N", "Ga", "N", "Ga", "N", "Ga", "N", "Ga", "N", "Ga", "N", "Ga", "N", "Ga", "N", "Ga", "N", "Ga", "N", "Ga", "N", "Ga", "N", "Ga", "N", "Ga", "N", "Ga", "N", "Ga", "N", "Ga", "N", "Ga", "N", "Ga", "N", "Ga", "Ga", "Ga", "N", "N", "N", "Ga", "N", "N", "Ga", "Ga", "N", "N", "Ga", "Ga", "N", "N", "Ga", "N", "Ga", "Ga", "N", "N", "Ga", "Si", "Si", "Si", "W", "W", "Si", "Si", "W", "W", "W", "W", "Si", "Si", "W", "W", "W", "W", "Si", "Si", "W", "W", "Si", "Si", "W", "W", "W", "W", "Si", "Si", "W", "W", "W", "W"], "cartesian_positions_angstrom": [[-3.951, 0.658, -14.973], [-7.278, 3.318, -15.014], [-8.307, 0.487, -14.239], [-2.933, 3.219, -14.047], [-5.692, 1.948, -13.579], [-5.56, 4.542, -13.442], [-0.661, 1.834, -13.32], [-0.818, 4.481, -13.167], [-3.031, 0.697, -12.579], [-8.105, 3.184, -12.559], [-7.274, 0.704, -12.088], [-4.387, 2.834, -11.747], [-1.942, 2.746, -11.65], [-8.007, 3.24, -10.268], [-1.715, 0.124, -10.236], [-4.679, 0.076, -10.25], [-4.718, 3.257, -10.067], [-1.639, 3.29, -10.036], [-7.987, 5.176, -10.029], [-6.409, 2.593, -9.297], [-0.06, 0.651, -9.242], [-9.54, 2.597, -9.258], [-6.305, 0.643, -9.212], [-3.205, 0.666, -9.066], [-3.2, 2.588, -9.043], [-6.379, 3.236, -7.422], [-9.564, 3.239, -7.401], [-0.024, 5.199, -7.388], [-6.346, 5.196, -7.377], [-3.195, 5.198, -7.284], [-3.189, 3.253, -7.262], [-7.97, 0.639, -6.479], [-1.578, 0.646, -6.413], [-7.968, 2.601, -6.473], [-4.798, 0.646, -6.398], [-4.814, 2.594, -6.425], [-1.568, 2.596, -6.42], [-4.788, -0.001, -4.58], [-4.79, 3.241, -4.59], [-1.589, 0.001, -4.587], [-1.587, 3.242, -4.588], [-7.971, 0.006, -4.623], [-7.97, 3.238, -4.62], [-6.377, 2.599, -3.682], [-6.377, 0.642, -3.682], [-3.188, 2.599, -3.682], [-3.188, 0.642, -3.682], [0.0, 2.599, -3.682], [0.0, 0.642, -3.682], [-3.188, 0.002, -1.841], [-3.188, 3.239, -1.841], [0.0, 0.002, -1.841], [0.0, 3.239, -1.841], [-6.377, 0.002, -1.841], [-6.377, 3.239, -1.841], [-4.783, 2.599, -0.92], [-4.783, 0.642, -0.92], [-1.594, 2.599, -0.92], [-1.594, 0.642, -0.92], [-7.971, 2.599, -0.92], [-7.971, 0.642, -0.92], [-1.594, 0.002, 0.92], [-1.594, 3.239, 0.92], [-7.971, 0.002, 0.92], [-7.971, 3.239, 0.92], [-4.783, 0.002, 0.92], [-4.783, 3.239, 0.92], [-3.188, 2.599, 1.841], [-3.188, 0.642, 1.841], [0.0, 2.599, 1.841], [0.0, 0.642, 1.841], [-6.377, 2.599, 1.841], [-6.377, 0.642, 1.841], [0.0, 0.002, 3.682], [0.0, 3.239, 3.682], [-6.377, 0.002, 3.682], [-6.377, 3.239, 3.682], [-3.188, 0.002, 3.682], [-3.188, 3.239, 3.682], [-1.6, 2.597, 4.581], [-1.595, 0.646, 4.588], [-7.956, 2.597, 4.587], [-7.96, 0.643, 4.608], [-4.789, 2.601, 4.608], [-4.791, 0.642, 4.615], [-1.592, 5.196, 6.419], [-4.813, 5.201, 6.461], [-7.922, 5.199, 6.455], [-7.91, 3.244, 6.414], [-1.607, 3.242, 6.417], [-4.795, 3.244, 6.456], [-9.535, 2.598, 7.232], [-9.546, 0.653, 7.297], [-3.198, 0.649, 7.323], [-3.202, 2.599, 7.352], [-6.356, 2.603, 7.424], [-6.363, 0.638, 7.491], [-9.499, 3.273, 9.023], [-3.234, 5.185, 9.126], [-9.484, 5.206, 9.132], [-3.214, 3.248, 9.19], [-6.375, 3.249, 9.303], [-6.389, 5.204, 9.427], [-1.592, 0.67, 9.91], [-1.545, 2.671, 9.942], [-8.014, 2.516, 9.984], [-4.682, 0.645, 10.259], [-8.046, 0.654, 10.249], [-4.768, 2.7, 10.378], [-1.562, 0.388, 11.624], [-4.168, 0.379, 11.981], [-0.725, 3.246, 12.078], [-9.027, 0.426, 12.887], [-4.759, 3.071, 12.993], [-6.932, 4.333, 13.335], [-6.967, 1.811, 13.358], [-2.307, 1.756, 13.587], [-2.387, 4.348, 13.679], [-4.942, 0.516, 14.335], [-9.112, 3.105, 14.248], [-3.864, 2.952, 15.283], [-0.605, 0.499, 15.131], [-6.347, 3.113, 15.627], [-7.673, 0.486, 15.653], [-2.925, 0.501, 16.201], [-1.492, 3.078, 16.174], [-5.407, 0.412, 16.744], [-8.595, 3.049, 16.7], [-4.366, 3.09, 17.666], [-0.066, 0.482, 17.601], [-2.213, 4.371, 18.291], [-2.205, 1.784, 18.277], [-7.038, 4.382, 18.323], [-6.978, 1.782, 18.304], [-0.059, 3.069, 18.997], [-4.372, 0.484, 18.996], [-8.607, 0.548, 19.936], [-5.419, 3.152, 19.878], [-1.54, 0.476, 20.388], [-2.866, 3.022, 20.382], [-7.692, 3.062, 20.994], [-6.327, 0.488, 21.012]]}}], "notes_on_the_results": {"notes": ["the search could add or remove atoms at the chemical potentials given, as if from a reservoir, and the interface energy includes what that gained; had the two crystals been their only source, with pure elements left over, the same cells would give 1.99 J/m², or less if those elements reacted in turn"]}, "run_times": ["structure search with the learned potential PET-MAD, 2 runs (142 to 200 atoms): 888 to 1,532 s each on 16 vCPUs (AMD EPYC).", "r²SCAN relaxation in our DFT code, 2 runs (142 to 200 atoms): 234 to 665 s each on 16 vCPUs (AMD EPYC).", "r²SCAN single point in our DFT code (200 atoms): 1,304 s on 16 vCPUs (AMD EPYC).", "r²SCAN single point in our DFT code (142 atoms): 215 s on 16 vCPUs (AMD EPYC)."]}